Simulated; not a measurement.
{"formula": "Cu2MnTeO6", "space_group": "R3", "property": "magnetic moments under pressure", "method": {"name": "r²SCAN+U (U = 1.7 eV on Mn), from cells of slightly less and more volume with the shape and atoms relaxed, at 0 K", "program": "dft", "known_error": "In our tests of r²SCAN on three strongly magnetic metals, the net moment's fall with pressure was within 12% of the measured one in two of them, but three times too small in YFe₂, and in 29 crystals whose d ln m/d ln V was 1 or more, another meta-GGA found no magnetic order in half, and typically differed by a factor of two in the rest."}, "notes": ["The values leave out spin–orbit coupling.", "The remaining notes are on the crystal's structure and ground state.", "r²SCAN binds monovalent Cu in oxides too weakly against divalent Cu and the metal, by about 0.1 eV for each Cu atom in our test against measurement. So it makes Cu₂O unstable against CuO and Cu, though the real one is stable.", "r²SCAN+U can choose the wrong magnetic order, or give one to a crystal that really has none."], "caution": "Some of these results are doubtful; see the notes after them.", "structure": {"cell": {"a": 5.177, "c": 14.153}, "sites": [["Cu", "3a", 0, 0, 0], ["Cu", "3a", 0, 0, 0.4853], ["Mn", "3a", 0, 0, 0.2038], ["Te", "3a", 0, 0, 0.6884], ["O", "9b", 0.0146, 0.7141, 0.6005], ["O", "9b", 0.0278, 0.3343, 0.7577]], "relaxed_in": "r²SCAN+U (U = 1.7 eV on Mn)", "starting_structure": "a calculated one from the Alexandria database"}, "values": {"log_moment_slope_with_log_volume": 0.23, "hydrostatic_bulk_modulus_GPa": 159}, "ground_state": {"method": "r²SCAN+U", "program": "dft", "energy_above_hull_meV_per_atom": 69, "magnetic_order": "ferrimagnetic"}, "notes_on_the_results": {"notes": ["With 2% less and more volume (steps of 0.02 in ln V), and the shape and atoms relaxed, in the same magnetic order, the pressure changes by +3.34 and −3.03 GPa, which is a bulk modulus of 159 GPa. Each 1% of volume changes a by 0.27% and c by 0.46%.", "The integral of the spin density's size, which is 0.67 μB per atom, changes by −0.47% when squeezed and by +0.44% when stretched, so d ln m/d ln V is 0.23. The net moment doesn't change.", "Its elastic constants didn't settle whether the structure is mechanically stable, and these results are for it with its symmetry kept.", "The remaining notes are on the crystal's structure and ground state.", "The Cu ions lie on a symmetry axis and, by a rough count from the net moment, may have their d level partly filled, and no run started from a Jahn–Teller distortion that alternates from ion to ion. So r²SCAN+U could have missed a gap that needs such a distortion, or an order of the orbitals or charges.", "The crystal comes out as a metal with its U, which suits insulators: a U favours moments, and an order of charges or orbitals that would open a gap can be missed."]}, "run_times": {"this_property": ["r²SCAN+U relaxation in a fixed cell, 5 runs (10 atoms, 800 k-points, spin-polarised): from 32 s (2 steps) to 55 s (5 steps) on 16 vCPUs (AMD EPYC), summing to 3.6 min."]}}